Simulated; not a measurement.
{"formula": "CuCrF6", "space_group": "R-3", "property": "band gap", "method": {"name": "HSE06, without phonons or spin–orbit coupling", "program": "dft", "known_error": "In our tests on 44 magnetic insulators of 3d metals, HSE06 missed the measured gap, mostly an edge of absorption, by 0.7 eV on average, and was usually too wide."}, "notes": ["The least direct gap is taken within one spin.", "HSE06's band edges were sought on its k-mesh, at points where the ground state's bands lie at or near their edges, and where its own levels pointed to a narrower gap. So a place that symmetry doesn't fix is usually taken from those bands, and is only rough.", "Coordinates of k are in the reciprocal axes of the conventional cell.", "The remaining notes are on the crystal's structure and ground state.", "r²SCAN+U can choose the wrong magnetic order, or give one to a crystal that really has none."], "values": {"band_gap_eV": 1.73, "gap_type": "indirect, but nearly direct", "valence_top_at": "zone-boundary point k = (0.5, 0, 0.5)", "conduction_bottom_at": "near k = (0.15, 0.21, 0.92)", "least_direct_gap_eV": 1.75, "least_direct_gap_at": "zone-boundary point k = (0.5, 0, 0.5)", "sizes_of_the_largest_moments_within_atomic_spheres_μB": {"Cr": 2.31, "Cu": 1.26}}, "structure": {"cell": {"a": 4.824, "c": 13.17}, "sites": [["Cu", "3a", 0, 0, 0], ["Cr", "3b", 0, 0, 0.5], ["F", "18f", 0.0034, 0.3616, 0.2492]], "relaxed_in": "r²SCAN+U (U = 1 eV on Cr)", "starting_structure": "a calculated one, made by putting other elements into a structure from the Materials Project or the Crystallography Open Database and relaxing it with the learned potential PET-OMat"}, "ground_state": {"method": "r²SCAN+U", "program": "dft", "energy_above_hull_meV_per_atom": 0, "band_gap_eV": 0.64, "magnetic_order": "ferrimagnetic"}, "notes_on_the_results": {"notes": ["Both edges belong to the majority spin."]}, "run_times": {"this_property": ["HSE06 single point with band energies (8 atoms, 98 k-points, bands at 5 k-points, spin-polarised): 19 s on 16 vCPUs (AMD EPYC)."]}}